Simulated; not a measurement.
{"formula": "Ti5Ni3", "space_group": "I4/mcm", "property": "relaxed structure and formation energy", "method": {"name": "r²SCAN", "program": "dft", "known_error": "On alloys and other crystals with few anions or none in our tests, it missed measured formation enthalpies by 0.05 eV per atom and volumes by 1.5% on average. Its competing phases and elements may have used any of our builds. Put on one zero, their energies agreed within 0.13 meV per atom in nine of ten, but about one magnetic run in fifty ended in another state."}, "notes": ["A learned potential took the relaxation's first steps, and DFT finished it. No distortion of lower symmetry was looked for, except any that an order of spins or orbitals brings, so the crystal may be unstable against one.", "The hull is built from a list of measured and predicted phases of these elements, in the same method. Most of those were relaxed by a learned potential and then loosely by DFT, which in a few left the potential's cell as it was.", "In our tests the cohesive energies of 22 transition metals missed by 0.4 eV per atom on average, and a compound carries its elements' errors in proportion.", "The states at the Fermi level are averaged over about 0.1 eV.", "A label such as Ti1 counts that element's sites, in the structure's order.", "The formation energy is relative to ω-Ti (lower in r²SCAN than its usual form) and ferromagnetic fcc Ni."], "structure": {"cell": {"a": 9.745, "c": 4.823}, "sites": [["Ti", "4b", 0, 0.5, 0.25], ["Ti", "16k", 0.0791, 0.2144, 0], ["Ni", "4a", 0, 0, 0.25], ["Ni", "8h", 0.1699, 0.6699, 0]], "relaxed_in": "r²SCAN", "before_relaxation": {"source": "a calculated one from the Open Quantum Materials Database", "space_group": "I4/mcm", "cell": {"a": 9.751, "c": 4.826}, "sites": [["Ti", "4b", 0, 0.5, 0.25], ["Ti", "16k", 0.0786, 0.2156, 0], ["Ni", "4a", 0, 0, 0.25], ["Ni", "8h", 0.1695, 0.6695, 0]]}}, "values": {"formation_energy_eV_per_atom": -0.26, "energy_above_hull_meV_per_atom": 50, "cohesive_energy_eV_per_atom": 4.93, "band_gap_eV": 0.0, "states_at_fermi_level_per_eV_per_atom": 1.27, "unenhanced_sommerfeld_coefficient_mJ_per_K2_per_mol_of_atoms": 3.0, "density_g_per_cm3": 6.02, "volume_Å3_per_atom": 14.32, "magnetic_order": "none", "dimensions_of_bonding": 3, "is_polar": false, "nearest_neighbours_Å": {"Ni–Ni": 2.41, "Ti–Ti": 2.41, "Ti–Ni": 2.48}, "neighbours": {"Ti1": "10 Ti (2 at 2.41 and 8 at 3.13 Å) and 4 Ni at 2.63 Å", "Ti2": "6 Ni at 2.48 to 2.81 Å and 9 Ti at 2.85 to 3.15 Å", "Ni1": "2 Ni at 2.41 Å and 8 Ti at 2.53 Å", "Ni2": "10 Ti at 2.48 to 2.81 Å"}, "lowest_mixture_of_other_formulas": [{"formula": "Ti2Ni", "space_group": "Fd-3m", "share_of_atoms": 0.75, "formation_energy_eV_per_atom": -0.28, "structure_is_from": "the Materials Project"}, {"formula": "TiNi", "space_group": "Cmcm", "share_of_atoms": 0.25, "formation_energy_eV_per_atom": -0.4, "structure_is_from": "the Materials Project"}], "energy_above_that_mixture_meV_per_atom": 50}, "notes_on_the_results": {"notes": ["Another structure of this formula, one from Alexandria in space group P4/mmm, lies 25 meV per atom below the crystal. That structure has a formation energy of −0.285 eV per atom and 14.3 Å³ per atom, and is listed with 8 atoms in its primitive cell. On its own mesh of k-points, that structure's gap is zero in r²SCAN.", "No lower state came from starting with parallel or opposed spins. The first, coarse run had moments, which died in the relaxation."]}, "run_times": {"relaxation_and_ground_state": ["The learned potential PET-OMat, first guess at the structure, which DFT may not use (16 atoms): 8 s on 4 vCPUs (AMD EPYC).", "r²SCAN single point, 12 runs (16 atoms): from 16 s (160 k-points, light settings) to 54 s (160 k-points, spin-polarised, light settings) on 4 vCPUs (Intel Xeon), summing to 8.1 min.", "r²SCAN single point, 7 runs (spin-polarised, light settings): from 16 s to 56 s (both of those: 16 atoms, 160 k-points) on 16 vCPUs (Intel Xeon), summing to 3.5 min.", "r²SCAN relaxation, 2 runs (16 atoms, 160 k-points, spin-polarised, 6 steps): 34 to 55 s each on 16 vCPUs (Intel Xeon).", "r²SCAN single point with band energies (16 atoms, 192 k-points, bands at 129 k-points): 21 s on 16 vCPUs (Intel Xeon).", "Together these used 2.0 vCPU-hours."]}}